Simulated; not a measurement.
{"film": "amorphous In–Ga–Zn oxide (In:Ga:Zn = 2:1:3)", "defect": "one added H", "series": "Added H atoms in amorphous In–Ga–Zn oxide (In:Ga:Zn = 2:1:3), from site to site", "method": "Plane-wave PAW DFT in our DFT code, at the one k-point (¼, ¼, ¼) and at the film's own fixed lattice. r²SCAN found the structures, with the middle of a smooth cutoff at 330 eV in the searches and then at 540 eV. HSE06, DD-PBE0 and HISS are single points at those structures, at 510 eV. DD-PBE0 has 1/ε∞ = 0.26 of exact exchange, by the film's calculated ε∞, and HISS is a double range-separated hybrid. An even number of electrons was relaxed without spin, and then tested for a lower magnetic state in r²SCAN, but in the hybrids only at saddles with a narrow gap. \"HSE06, relaxed\" is no single point, but has each structure converged again in HSE06. At each charge DFT relaxed starting structures about the site, and for a full shell that stayed there a learned potential proposed more. The lowest form at the site was taken, which needn't be the lowest in the cell. Where hops were searched, it then settled, step by step, into any lower minimum that it reaches with its electrons kept, either over less than 0.2 eV or, if that minimum is no hop away, by a way no higher than its lowest hop. Values are for the settled form unless they say otherwise. H was searched throughout one sphere, of radius 3.5 Å about an O, so its forms lie at different places. At +1 it's a hydroxyl. At −1 it was searched as H⁻ on metal, and separately as a hydroxyl beside two electrons that metals trap within 4.2 Å of the H, and a level takes the lower of those in each method unless it says otherwise. That second search mostly began by drawing two metals together as the O between them made way. It had no learned potential, hops or settling, so how fast its form arises is unknown, and charge 0 wasn't started from it. A hop moves an O or H by over 1.5 Å to another site, or changes what an H is bonded to. It keeps any trapped electrons at every minimum and saddle on its way, and in r²SCAN has a barrier back of at least 0.15 eV. Its barrier is r²SCAN's highest saddle over the start, with no zero-point energy or correction for images. Where it has several, those within 0.1 eV of that one were tested too, and some lower ones, as where its prefactor is large. Its rate adds the waiting time over any of them that lengthens the wait by a quarter or more in some method. An untested one may still be the slowest. A rate is along that one way, and counts no time in any minimum but the start. A hop's end may fall further. A single hop may be undone, so these aren't the activation energies of diffusion. Climbing-image nudged elastic bands (NEBs) ran towards the likeliest neighbouring minima. A saddle was sought at each hump, and any that converged was relaxed down both sides, until saddles, or NEBs with no hump, joined the two ends, or a few rounds had run. The lowest hops found are given, with each sort of end in turn. Rates are from harmonic transition-state theory with quantum modes and no thermal expansion, times Skodje and Truhlar's tunnelling factor for a parabolic barrier. A prefactor is one saddle's rate divided by exp(−barrier/kT), so it includes the zero-point energy, which the barrier leaves out. Every method's rate has r²SCAN's prefactor, in which any other mode within 15 cm⁻¹ of zero counts as 15. The modes are the whole cell's, at the lower cutoff. Structures and charges are r²SCAN's. In, Ga and Zn count as bonded to O within 2.65, 2.35 and 2.5 Å, and to H within 2.45, 2.2 and 2.25. A bond to O is broken or made if it passes that by 0.15 Å on both sides. Coordinates are in Å from the O, the vacant site, the H or the middle of two H.", "film's_making": "The film is modelled by 7 cubic, periodic and stoichiometric cells of 162 atoms, with no surface and no hydrogen of their own. A learned potential cooled each from a melt, at 10 K/ps from 1,900 to 700 K, at no pressure. 3 more of this film's cells were dropped for beginning to crystallise. r²SCAN relaxed the cells to zero pressure, though a cube keeps a shear stress of about 1 GPa, and aged them: it put a vacancy (neutral, and +2) or a proton at each O, or a hydride beside each metal atom, relaxed, undid that and relaxed again, and kept any form that was over 0.04 eV lower with no O–O or metal–metal bond. A wider search can still find lower ones. A sputtered or ALD film isn't made so, and its structure may differ.", "known_errors": "At 34 sites r²SCAN's search was repeated with twice the effort and another seed. Of their 50 lowest barriers, 37 stayed within 0.05 eV. The rest moved by a median of 24%, and three several-fold, mostly as the defect began in another form. At the full cutoff and with opposite finite differences, 12 hops' r²SCAN prefactors moved by 0.08 of a decade (root mean square; 20%), but the harmonic approximation itself wasn't tested. Converged again in cells eight times as large, in r²SCAN at the lower cutoff, 61 barriers moved by 0.10 eV (root mean square; 12% of their mean), and most where the defect rearranges the film widely. Nine more had saddles whose filled level lay over r²SCAN's conduction edge or within 0.3 eV of it, and at least four of those ionised. Even with their electrons kept at the defect, the nine fell by 25% on average (17% in HSE06 at those structures), and two by over 75%. At the same structures, 31 r²SCAN barriers differed in VASP by 0.05 eV (root mean square; 6%). Against the RPA at the same structures, 36 barriers of defects with H were on average 12% lower in r²SCAN, and 7 to 8% in HSE06 and DD-PBE0, while HISS's scattered by 12%. For 24 of bare vacancies, the root mean square difference was 5% in HSE06 and DD-PBE0, 10% in r²SCAN and 14% in HISS. ", "lab_check": "We found no measurement of single hops in a film, or of H⁻'s, so only H⁺'s long-range diffusion was tested. For H⁺ in crystalline In₂O₃, HSE06's diffusivity at 450 °C was 6 times the measured one, within our bar of 30 times, but its activation energy was 44% (0.21 eV) too high, which misses our bar of 25%. In amorphous InGaZnO₄, HSE06's diffusivity (a geometric mean of eight cells) was off from four measured ones by a factor of 12 (from the logarithms' root mean square), within the bar of 30, being about 12 times too low at 100 °C and 19 times too high at 400. Its activation energy was 54% (0.44 eV) over the slope through those four, which misses the bar of 25%, and the other methods' were 46 to 68% over. The search was widened after the first comparison, in which HSE06 had a factor of 14 and 61%. The four are from one study, by way of a later paper's figure, of films rich in H whose ratio we took to be 1:1:1, and don't lie on one line: deuterium's slope up to 200 °C is 0.89 eV, and H's from 300 °C is 1.29. In crystalline ZnO, where we set no bar as measured slopes disagree, HSE06's diffusivity at 300 °C was about 85 times two measured ones, which traps may lower. Models of films' anneals and transistors' drift that were built on like calculations have missed their tests against measurements.", "cell": {"atoms": "In24 Ga12 Zn36 O90", "side_Å": 12.56, "film's_density_g/cm³": 6.06}, "site": "cell 6, site 121, an O that was chosen at random, apart from its cell's others", "charges": [{"charge": "+1", "start": {"hydrogen_is": "a hydroxyl", "hydrogen": [{"nearest_O_Å": 0.97, "next_O_Å": 2.22, "between_those_O_Å": 2.83, "nearest_O's_metals": "Zn at 2.05 Å (4 O), In at 2.20 Å (6 O), In at 2.50 Å (6 O)", "Bader_charge_e": 0.57}]}, "search": "37 relaxations at neighbouring places, 58 NEBs and 60 saddles", "hops": [{"hop": "the proton moves to another O", "saddles_on_the_way": 3, "H_moves_Å": [3.84], "film's_change": {"furthest_move": "Zn by 1.12 Å", "move_over_0.5_Å": "3 Zn, 2 O and 1 In", "bonds_broken": "1 In–O and 2 Zn–O", "bonds_made": "1 In–O and 5 Zn–O"}, "saddle": {"its_unstable_mode_moves_most": "H", "hydrogen": [{"nearest_O_Å": 1.18, "next_O_Å": 1.26, "between_those_O_Å": 2.44, "nearest_O's_metals": "Zn at 1.90 Å (3 O), In at 2.21 Å (5 O), Zn at 2.22 Å (4 O)", "Bader_charge_e": 0.61}], "atoms_within_3.5_Å_of_the_moving_H_xyz": "H 0.00 0.00 0.00; O 0.37 1.02 0.47; O -0.41 -1.10 -0.47; Zn -1.92 -0.04 -1.15; In 0.25 -0.07 2.39; Zn 1.02 1.80 -1.51; O 1.54 -0.04 -2.05; Zn -0.74 2.56 0.56; O -1.82 -0.34 2.12; In 1.57 -2.01 -1.22; In -1.66 -2.38 0.73; O 2.07 -1.07 2.22; O -3.05 1.18 -0.02; O -0.20 -2.32 2.33", "imaginary_wavenumber_cm⁻¹": 660}, "end": {"hydrogen_is": "a hydroxyl", "hydrogen": [{"nearest_O_Å": 0.979, "next_O_Å": 2.01, "between_those_O_Å": 2.98, "nearest_O's_metals": "Zn at 1.97 Å (4 O), In at 2.21 Å (6 O), Zn at 2.37 Å (5 O)", "Bader_charge_e": 0.57}]}, "end_over_the_start_eV": {"r²SCAN": 0.03, "HSE06": 0.03, "DD-PBE0": 0.02, "HISS": 0.04, "HSE06, relaxed": 0.03}, "barrier_eV": {"r²SCAN": 0.57, "HSE06": 0.61, "DD-PBE0": 0.63, "HISS": 0.76, "HSE06, relaxed": 0.61}, "barrier's_range_across_methods": {"eV": 0.19, "percent_of_their_mean": 31}, "repeats": [{"method": "r²SCAN in VASP 6.6.1, with its usual PAW potentials (In_d, Ga_d, Zn, O and H), at 600 eV and at the same k-point and structures. Where a filled level lies within 0.5 eV of the conduction edge, the lower of a singlet and a triplet is taken. A charged cell's PBEsol start warns of BRMIX, as it begins from neutral atoms.", "barrier_eV": 0.52}], "zero-point_change_eV": -0.14, "other_saddles_that_slow_it": [{"over_r²SCAN's_highest_eV": {"r²SCAN": -0.23, "HSE06": -0.32, "DD-PBE0": -0.34, "HISS": -0.55}, "imaginary_wavenumber_cm⁻¹": 35, "zero-point_change_eV": 0.01, "prefactor_THz": {"100 °C": 2.5, "250 °C": 2.8, "400 °C": 2.9}}, {"over_r²SCAN's_highest_eV": {"r²SCAN": -0.27, "HSE06": -0.37, "DD-PBE0": -0.39, "HISS": -0.59}, "imaginary_wavenumber_cm⁻¹": 286, "zero-point_change_eV": 0.0, "prefactor_THz": {"100 °C": 6.4, "250 °C": 6.8, "400 °C": 7.0}}], "rates": {"100 °C": {"prefactor_THz": 1100.0, "log10_of_the_rate_per_second": {"r²SCAN": 7.2, "HSE06": 6.8, "DD-PBE0": 6.6, "HISS": 4.7, "HSE06, relaxed": 6.8}, "range_in_decades": 2.5, "H's_rate_over_D's": 2.8}, "250 °C": {"prefactor_THz": 360.0, "log10_of_the_rate_per_second": {"r²SCAN": 8.8, "HSE06": 8.6, "DD-PBE0": 8.5, "HISS": 7.2, "HSE06, relaxed": 8.6}, "range_in_decades": 1.6, "H's_rate_over_D's": 1.9}, "400 °C": {"prefactor_THz": 200.0, "log10_of_the_rate_per_second": {"r²SCAN": 9.6, "HSE06": 9.6, "DD-PBE0": 9.5, "HISS": 8.6, "HSE06, relaxed": 9.6}, "range_in_decades": 1.0, "H's_rate_over_D's": 1.5}}, "notes": ["Its rates, and H's over D's (in r²SCAN), count the other saddles given too, while the barrier and the prefactor beside them are those of r²SCAN's highest alone. A height over it is from single points at both saddles, as the search left them, with spin tested only at a narrow gap. Relaxed HSE06 takes HSE06's."]}, {"hop": "the proton moves to another O", "saddles_on_the_way": 2, "H_moves_Å": [1.7], "film's_change": {"furthest_move": "Zn by 1.18 Å", "move_over_0.5_Å": "1 Zn and 1 In", "bonds_broken": "1 In–O and 1 Zn–O", "bonds_made": "2 Zn–O"}, "saddle": {"its_unstable_mode_moves_most": "H", "hydrogen": [{"nearest_O_Å": 1.219, "next_O_Å": 1.24, "between_those_O_Å": 2.37, "nearest_O's_metals": "Zn at 1.96 Å (4 O), In at 2.10 Å (6 O), In at 2.19 Å (6 O)", "Bader_charge_e": 0.6}], "atoms_within_3.5_Å_of_the_moving_H_xyz": "H 0.00 0.00 0.00; O -1.15 -0.25 0.33; O 1.19 0.19 0.32; In 0.24 -1.12 1.80; Zn 0.60 2.12 0.20; O -0.42 -1.04 -2.45; Zn -2.28 1.27 0.85; In -2.26 -1.40 -1.02; O -0.02 2.40 -1.65; O -1.07 2.79 0.98; O 0.75 -2.94 0.83; In -0.80 1.04 -2.95; In 3.26 -0.36 -0.07; O 0.15 1.18 3.06; O 2.46 -1.77 -1.56; Zn 1.44 -0.91 -3.01", "imaginary_wavenumber_cm⁻¹": 1123}, "end": {"hydrogen_is": "a hydroxyl", "hydrogen": [{"nearest_O_Å": 0.977, "next_O_Å": 2.07, "between_those_O_Å": 2.7, "nearest_O's_metals": "Zn at 2.01 Å (4 O), In at 2.15 Å (6 O), In at 2.26 Å (6 O)", "Bader_charge_e": 0.59}]}, "end_over_the_start_eV": {"r²SCAN": 0.53, "HSE06": 0.54, "DD-PBE0": 0.54, "HISS": 0.55, "HSE06, relaxed": 0.54}, "barrier_eV": {"r²SCAN": 0.81, "HSE06": 0.83, "DD-PBE0": 0.84, "HISS": 0.91, "HSE06, relaxed": 0.84}, "barrier's_range_across_methods": {"eV": 0.1, "percent_of_their_mean": 11}, "zero-point_change_eV": -0.11, "rates": {"100 °C": {"prefactor_THz": 320.0, "log10_of_the_rate_per_second": {"r²SCAN": 3.5, "HSE06": 3.2, "DD-PBE0": 3.1, "HISS": 2.2, "HSE06, relaxed": 3.2}, "range_in_decades": 1.3, "H's_rate_over_D's": 5.6}, "250 °C": {"prefactor_THz": 80.0, "log10_of_the_rate_per_second": {"r²SCAN": 6.1, "HSE06": 5.9, "DD-PBE0": 5.8, "HISS": 5.1, "HSE06, relaxed": 5.8}, "range_in_decades": 0.9, "H's_rate_over_D's": 3.3}, "400 °C": {"prefactor_THz": 40.0, "log10_of_the_rate_per_second": {"r²SCAN": 7.5, "HSE06": 7.3, "DD-PBE0": 7.3, "HISS": 6.8, "HSE06, relaxed": 7.3}, "range_in_decades": 0.7, "H's_rate_over_D's": 2.6}}}, {"hop": "the proton moves to another O", "saddles_on_the_way": 3, "at_the_highest": "H turns on its O", "H_moves_Å": [2.9], "film's_change": {"furthest_move": "Zn by 1.02 Å", "move_over_0.5_Å": "1 Zn, 1 In and 2 O", "bonds_broken": "2 In–O and 1 Zn–O", "bonds_made": "1 In–O and 1 Zn–O"}, "saddle": {"its_unstable_mode_moves_most": "H", "hydrogen": [{"nearest_O_Å": 0.967, "next_O_Å": 2.2, "between_those_O_Å": 3.0, "nearest_O's_metals": "Ga at 1.89 Å (4 O), Zn at 2.01 Å (4 O), In at 2.49 Å (6 O)", "Bader_charge_e": 0.58}], "atoms_within_3.5_Å_of_the_moving_H_xyz": "H 0.00 0.00 0.00; O -0.27 -0.48 -0.79; O 1.00 -0.39 1.92; Ga -1.22 -1.91 -0.01; In 0.82 1.68 1.46; O -1.22 1.67 1.19; Zn -1.23 0.56 -2.22; O 2.66 -0.73 -0.60; O -1.88 -1.49 1.65; In 1.53 -0.88 -2.47; In 2.10 -2.06 0.94; O 0.15 -3.15 -0.02; O 1.03 3.08 -0.07; O 1.53 1.18 -2.71; In -2.36 0.44 2.45; O -3.05 0.40 -1.59", "imaginary_wavenumber_cm⁻¹": 269}, "end": {"hydrogen_is": "a hydroxyl", "hydrogen": [{"nearest_O_Å": 1.001, "next_O_Å": 1.72, "between_those_O_Å": 2.72, "nearest_O's_metals": "Ga at 1.92 Å (4 O), Zn at 2.05 Å (4 O), In at 2.46 Å (6 O)", "Bader_charge_e": 0.6}]}, "end_over_the_start_eV": {"r²SCAN": 0.83, "HSE06": 0.8, "DD-PBE0": 0.8, "HISS": 0.77, "HSE06, relaxed": 0.8}, "barrier_eV": {"r²SCAN": 1.08, "HSE06": 1.0, "DD-PBE0": 0.99, "HISS": 0.88, "HSE06, relaxed": 1.0}, "barrier's_range_across_methods": {"eV": 0.2, "percent_of_their_mean": 20}, "zero-point_change_eV": 0.04, "rates": {"100 °C": {"prefactor_THz": 0.67, "log10_of_the_rate_per_second": {"r²SCAN": -2.8, "HSE06": -1.7, "DD-PBE0": -1.6, "HISS": -0.1, "HSE06, relaxed": -1.6}, "range_in_decades": 2.7, "H's_rate_over_D's": 1.4}, "250 °C": {"prefactor_THz": 0.85, "log10_of_the_rate_per_second": {"r²SCAN": 1.5, "HSE06": 2.3, "DD-PBE0": 2.4, "HISS": 3.5, "HSE06, relaxed": 2.3}, "range_in_decades": 1.9, "H's_rate_over_D's": 1.4}, "400 °C": {"prefactor_THz": 0.95, "log10_of_the_rate_per_second": {"r²SCAN": 3.9, "HSE06": 4.5, "DD-PBE0": 4.6, "HISS": 5.4, "HSE06, relaxed": 4.5}, "range_in_decades": 1.5, "H's_rate_over_D's": 1.3}}}, {"hop": "the proton moves to another O", "saddles_on_the_way": 2, "H_moves_Å": [3.51], "film's_change": {"furthest_move": "Zn by 1.14 Å", "move_over_0.5_Å": "3 Zn and 1 In", "bonds_broken": "1 In–O and 2 Zn–O", "bonds_made": "4 Zn–O"}, "saddle": {"its_unstable_mode_moves_most": "H", "hydrogen": [{"nearest_O_Å": 1.245, "next_O_Å": 1.27, "between_those_O_Å": 2.47, "nearest_O's_metals": "Zn at 2.03 Å (5 O), In at 2.17 Å (5 O), In at 2.20 Å (5 O)", "Bader_charge_e": 0.59}], "atoms_within_3.5_Å_of_the_moving_H_xyz": "H 0.00 0.00 0.00; O 0.42 -0.65 0.97; O -0.53 0.96 -0.64; Zn -0.33 1.11 1.64; In -1.66 -0.03 -2.08; O 2.64 0.56 -0.17; In 2.45 -1.37 0.67; O -1.28 -2.10 -1.59; Zn 0.57 -1.96 -2.24; O -2.36 -1.38 1.42; O 0.36 -0.20 -3.06; Zn 2.04 2.31 0.52; In -0.64 -2.02 2.33; In 2.29 0.51 -2.27; O -2.07 1.84 1.81; O 1.59 -2.80 -0.78; O 1.26 2.01 2.43; In -0.10 3.02 -1.71", "imaginary_wavenumber_cm⁻¹": 1294}, "end": {"hydrogen_is": "a hydroxyl", "hydrogen": [{"nearest_O_Å": 0.977, "next_O_Å": 1.87, "between_those_O_Å": 2.78, "nearest_O's_metals": "In at 2.07 Å (5 O), In at 2.19 Å (6 O)", "Bader_charge_e": 0.6}]}, "end_over_the_start_eV": {"r²SCAN": 0.06, "HSE06": 0.02, "DD-PBE0": 0.01, "HISS": -0.04, "HSE06, relaxed": 0.02}, "barrier_eV": {"r²SCAN": 1.08, "HSE06": 1.11, "DD-PBE0": 1.12, "HISS": 1.23, "HSE06, relaxed": 1.11}, "barrier's_range_across_methods": {"eV": 0.15, "percent_of_their_mean": 13}, "zero-point_change_eV": -0.15, "rates": {"100 °C": {"prefactor_THz": 8500.0, "log10_of_the_rate_per_second": {"r²SCAN": 1.3, "HSE06": 1.0, "DD-PBE0": 0.8, "HISS": -0.6, "HSE06, relaxed": 1.0}, "range_in_decades": 2.0, "H's_rate_over_D's": 9.0}, "250 °C": {"prefactor_THz": 1200.0, "log10_of_the_rate_per_second": {"r²SCAN": 4.7, "HSE06": 4.4, "DD-PBE0": 4.3, "HISS": 3.3, "HSE06, relaxed": 4.4}, "range_in_decades": 1.4, "H's_rate_over_D's": 3.9}, "400 °C": {"prefactor_THz": 520.0, "log10_of_the_rate_per_second": {"r²SCAN": 6.6, "HSE06": 6.4, "DD-PBE0": 6.3, "HISS": 5.5, "HSE06, relaxed": 6.4}, "range_in_decades": 1.1, "H's_rate_over_D's": 2.8}}}]}, {"charge": "−1", "start": {"hydrogen_is": "H on metal", "hydrogen": [{"nearest_O_Å": 2.241, "its_metals": "Zn at 1.62 Å (3 O), In at 1.89 Å (5 O)", "Bader_charge_e": -0.41}]}, "search": "22 relaxations at neighbouring places, 12 NEBs and 18 saddles", "ionising": "It can give electrons to the conduction band, as it becomes a hydroxyl. In r²SCAN the lowest such way found has its top 0.80 eV over the start. That is only an upper bound, and has no rate, since the band lies well over its true edge at this k-point.", "hops": [{"hop": "H moves among the metals", "saddles_on_the_way": 1, "H_moves_Å": [2.83], "film's_change": {"furthest_move": "Zn by 1.67 Å", "move_over_0.5_Å": "5 Zn and 4 O", "bonds_broken": "2 In–O and 8 Zn–O", "bonds_made": "1 In–O and 10 Zn–O"}, "saddle": {"its_unstable_mode_moves_most": "H", "hydrogen": [{"nearest_O_Å": 2.285, "its_metals": "Zn at 1.58 Å (3 O), In at 2.02 Å (5 O)", "Bader_charge_e": -0.38}], "atoms_within_3.5_Å_of_the_moving_H_xyz": "H 0.00 0.00 0.00; Zn -1.36 -0.02 0.81; In 1.72 0.39 -0.99; O 1.91 -0.99 0.76; O 0.87 2.15 0.04; O -0.33 -0.73 -2.27; O -1.08 -2.15 0.72; O -2.30 1.09 -0.50; Ga -1.48 0.75 -2.14; Zn 0.86 -2.60 0.68; Zn -1.01 -2.31 -1.34; O -0.03 0.85 2.84; Ga 0.60 2.49 1.85; Zn 2.09 0.03 2.46", "imaginary_wavenumber_cm⁻¹": 57}, "end": {"hydrogen_is": "H on metal", "hydrogen": [{"nearest_O_Å": 2.178, "its_metals": "Zn at 1.67 Å (3 O), In at 1.85 Å (5 O)", "Bader_charge_e": -0.41}]}, "end_over_the_start_eV": {"r²SCAN": 0.05, "HSE06": -0.08, "DD-PBE0": -0.09, "HISS": -0.17, "HSE06, relaxed": -0.09}, "barrier_eV": {"r²SCAN": 0.68, "HSE06": 0.73, "DD-PBE0": 0.74, "HISS": 0.87, "HSE06, relaxed": 0.74}, "barrier's_range_across_methods": {"eV": 0.19, "percent_of_their_mean": 25}, "repeats": [{"method": "r²SCAN in VASP 6.6.1, with its usual PAW potentials (In_d, Ga_d, Zn, O and H), at 600 eV and at the same k-point and structures. Where a filled level lies within 0.5 eV of the conduction edge, the lower of a singlet and a triplet is taken. A charged cell's PBEsol start warns of BRMIX, as it begins from neutral atoms.", "barrier_eV": 0.66}], "zero-point_change_eV": -0.08, "rates": {"100 °C": {"prefactor_THz": 150.0, "log10_of_the_rate_per_second": {"r²SCAN": 5.0, "HSE06": 4.3, "DD-PBE0": 4.2, "HISS": 2.5, "HSE06, relaxed": 4.2}, "range_in_decades": 2.5, "H's_rate_over_D's": 1.1}, "250 °C": {"prefactor_THz": 110.0, "log10_of_the_rate_per_second": {"r²SCAN": 7.5, "HSE06": 7.0, "DD-PBE0": 6.9, "HISS": 5.7, "HSE06, relaxed": 6.9}, "range_in_decades": 1.8, "H's_rate_over_D's": 1.1}, "400 °C": {"prefactor_THz": 100.0, "log10_of_the_rate_per_second": {"r²SCAN": 8.9, "HSE06": 8.5, "DD-PBE0": 8.5, "HISS": 7.5, "HSE06, relaxed": 8.5}, "range_in_decades": 1.4, "H's_rate_over_D's": 1.0}}}, {"hop": "H moves among the metals", "saddles_on_the_way": 1, "H_moves_Å": [2.98], "film's_change": {"furthest_move": "O by 1.31 Å", "move_over_0.5_Å": "3 O and 1 Zn", "bonds_broken": "2 In–O and 1 Zn–O", "bonds_made": "1 In–O and 3 Zn–O"}, "saddle": {"its_unstable_mode_moves_most": "H", "hydrogen": [{"nearest_O_Å": 2.298, "its_metals": "Zn at 1.63 Å (3 O), In at 2.23 Å (5 O)", "Bader_charge_e": -0.43}], "atoms_within_3.5_Å_of_the_moving_H_xyz": "H 0.00 0.00 0.00; Zn -0.40 0.01 -1.58; In -1.58 1.10 1.12; O -0.43 -2.24 -0.26; O 0.39 1.46 1.75; Ga 1.38 -1.87 -0.42; O 0.64 1.68 -1.68; Zn 0.82 2.46 0.13; Zn 2.08 0.48 1.71; O -2.40 -0.83 1.23; O -2.35 0.46 -1.59; Ga -0.90 -2.35 1.58; O 2.45 -1.35 1.04; O 2.26 -0.88 -1.80; Zn -2.47 -1.49 -0.99; O 2.68 1.51 0.00; O -1.29 2.92 0.07; Ga 2.37 0.99 -1.96; O -0.65 -1.03 -3.24", "imaginary_wavenumber_cm⁻¹": 205}, "end": {"hydrogen_is": "H on metal", "hydrogen": [{"nearest_O_Å": 2.319, "its_metals": "Zn at 1.66 Å (3 O), Ga at 1.71 Å (4 O)", "Bader_charge_e": -0.42}]}, "end_over_the_start_eV": {"r²SCAN": 0.61, "HSE06": 0.62, "DD-PBE0": 0.63, "HISS": 0.75, "HSE06, relaxed": 0.63}, "barrier_eV": {"r²SCAN": 0.86, "HSE06": 0.88, "DD-PBE0": 0.89, "HISS": 1.02, "HSE06, relaxed": 0.88}, "barrier's_range_across_methods": {"eV": 0.16, "percent_of_their_mean": 18}, "zero-point_change_eV": -0.09, "rates": {"100 °C": {"prefactor_THz": 930.0, "log10_of_the_rate_per_second": {"r²SCAN": 3.4, "HSE06": 3.1, "DD-PBE0": 2.9, "HISS": 1.2, "HSE06, relaxed": 3.1}, "range_in_decades": 2.2, "H's_rate_over_D's": 1.4}, "250 °C": {"prefactor_THz": 650.0, "log10_of_the_rate_per_second": {"r²SCAN": 6.5, "HSE06": 6.3, "DD-PBE0": 6.2, "HISS": 5.0, "HSE06, relaxed": 6.3}, "range_in_decades": 1.6, "H's_rate_over_D's": 1.3}, "400 °C": {"prefactor_THz": 550.0, "log10_of_the_rate_per_second": {"r²SCAN": 8.3, "HSE06": 8.2, "DD-PBE0": 8.1, "HISS": 7.1, "HSE06, relaxed": 8.2}, "range_in_decades": 1.2, "H's_rate_over_D's": 1.2}}}]}], "note_on_the_runs": "A run of rough relaxations has up to four, with the time of all and the steps of the longest.", "run_times": ["rough r²SCAN relaxations of a search, in our DFT code, 16 runs (163 atoms): 78 to 522 s each on 8 vCPUs (AMD EPYC, Intel Xeon).", "rough r²SCAN bands, with their saddles and descents, in our DFT code, 70 runs (163 atoms): 100 to 2,037 s each on 8 vCPUs (AMD EPYC, Intel Xeon).", "r²SCAN saddle search and single point, in our DFT code, 7 runs (163 atoms): 257 to 679 s each on 8 vCPUs (AMD EPYC, Intel Xeon).", "single points in HSE06, DD-PBE0, HISS, with the search for lower states, in our DFT code, 5 runs (163 atoms): 39 to 62 s each on one H100.", "HSE06 saddle search and single point, in our DFT code (163 atoms): 34 s on one H100.", "r²SCAN relaxation and single point, in our DFT code, 6 runs (163 atoms): 171 to 295 s each on 8 vCPUs (AMD EPYC, Intel Xeon).", "HSE06 relaxation and single point, in our DFT code, 3 runs (163 atoms): 24 to 33 s each on one H100.", "the whole cell's rough r²SCAN force constants, by finite differences, in our DFT code, 7 runs (163 atoms): 8,755 to 42,738 s each on 4 vCPUs (AMD EPYC, Intel Xeon).", "the whole cell's rough r²SCAN force constants, by finite differences, in our DFT code, 3 runs (163 atoms): 174 to 180 s each on one H100.", "HSE06 saddle search and single point, in our DFT code, 5 runs (163 atoms): 400 to 1,981 s each on 16 vCPUs (AMD EPYC, Intel Xeon).", "single points in HSE06, DD-PBE0, HISS, with the search for lower states, in our DFT code, 7 runs (163 atoms): 538 to 1,061 s each on 16 vCPUs (AMD EPYC, Intel Xeon).", "HSE06 relaxation and single point, in our DFT code, 3 runs (163 atoms): 310 to 497 s each on 16 vCPUs (AMD EPYC, Intel Xeon).", "single points in r²SCAN, HSE06, DD-PBE0, HISS, with the search for lower states, in our DFT code, 3 runs (163 atoms): 46 to 68 s each on one H100."]}